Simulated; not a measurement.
{"formula": "C7H11NO3S", "space_group": "Cc", "property": "band gap", "method": {"name": "HSE06, without phonons or spin–orbit coupling, but for the values that name the coupling", "program": "dft", "known_error": "In our tests on crystals of molecules or rare-gas atoms, HSE06's gap was 2 to 4.6 eV narrower than our G₀W₀'s and 3.8 narrower than one measured band gap, though 0.3 above one edge of absorption."}, "notes": ["Coordinates of k are in the reciprocal axes of the conventional cell."], "structure": {"cell": {"a": 7.06, "b": 10.186, "c": 10.893, "beta": 105.57}, "sites": [["C", "4a", 0, 0.0319, 0], ["C", "4a", 0.0222, 0.4398, 0.6318], ["C", "4a", 0.0709, 0.1748, 0.0159], ["C", "4a", 0.0978, 0.0447, 0.6254], ["C", "4a", 0.2484, 0.2068, 0.9669], ["C", "4a", 0.4357, 0.0364, 0.2414], ["C", "4a", 0.4391, 0.1326, 0.013], ["H", "4a", 0.0485, 0.3282, 0.4683], ["H", "4a", 0.0378, 0.012, 0.4184], ["H", "4a", 0.182, 0.4451, 0.6624], ["H", "4a", 0.1914, 0.124, 0.6093], ["H", "4a", 0.2007, 0.1948, 0.8631], ["H", "4a", 0.2834, 0.3109, 0.9833], ["H", "4a", 0.3402, 0.4703, 0.4816], ["H", "4a", 0.4529, 0.2566, 0.4738], ["H", "4a", 0.476, 0.063, 0.7762], ["H", "4a", 0.5048, 0.1027, 0.3188], ["H", "4a", 0.4856, 0.4146, 0.1662], ["O", "4a", 0.2728, 0.2921, 0.2384], ["O", "4a", 0.4376, 0.009, 0.5144], ["O", "4a", 0.4434, 0.3019, 0.7207], ["N", "4a", 0.2225, 0.0459, 0.2197], ["S", "4a", 0.1269, 0.1933, 0.1858]], "relaxed_in": "r²SCAN+rVV10", "starting_structure": "a measured one from the Crystallography Open Database"}, "values": {"band_gap_eV": 6.78, "gap_type": "indirect", "valence_top_at": "zone-boundary point k = (0.5, 0.5, 0)", "conduction_bottom_at": "Γ", "least_direct_gap_eV": 6.88, "least_direct_gap_at": "Γ", "band_gap_with_spin_orbit_eV": 6.78}, "ground_state": {"method": "r²SCAN+rVV10", "program": "dft", "energy_above_hull_meV_per_atom": 265, "band_gap_eV": 5.59, "magnetic_order": "none"}, "notes_on_the_results": {"notes": ["Spin–orbit coupling doesn't change the gap in r²SCAN on this structure, and so is taken not to change HSE06's."]}, "run_times": {"this_property": ["HSE06 single point with band energies (46 atoms, 18 k-points, bands at 5 k-points): 41 s on 16 vCPUs (Intel Xeon).", "r²SCAN single point, 2 runs (46 atoms): 8 s (30 k-points) and 15 s (120 k-points) on 16 vCPUs (AMD EPYC).", "r²SCAN single point with band energies, 2 runs (46 atoms, 30 k-points): 11 s (bands at 23 k-points) and 25 s (bands at 77 k-points) on 16 vCPUs (AMD EPYC).", "r²SCAN+SOC single point with band energies (46 atoms, 30 k-points, with a search for the band edges over many further k-points): 2.0 min on 16 vCPUs (Intel Xeon).", "Together these used 59 vCPU-minutes.", "Of these, the runs added for a study of the band edges with spin–orbit coupling (methods run: r²SCAN, r²SCAN+SOC) used 49 vCPU-minutes.", "A calculation may also rest on runs that weren't added for it."]}}